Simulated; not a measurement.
{"formula": "CuAuIn2S4", "space_group": "Fmm2", "property": "point defect", "of": {"defect": "Tb on In's site"}, "method": {"name": "r²SCAN supercell at one k-point, searched from several starting structures in PBEsol, corrected for its size, and set against HSE06's band edges, with the 4f electrons of Tb held in the core, as many as Tb³⁺ has", "program": "VASP 6.6.1, with our DFT code for the band edges and the permittivity, and pydefect 0.10.1 for the correction", "known_error": "This sort of defect wasn't checked systematically, but donors' levels deeper than 0.1 eV were 0.4 eV from measured ones on average, and anion vacancies' 0.6 eV; any level at which the 4f shell of Tb gains or loses an electron is missing, and so is any charge that needs one; formation energies were 0.5 eV off for Schottky and Frenkel pairs, nearly all in halides, and a like calculation of neutral oxygen vacancies was 0.8 eV off."}, "notes": ["Charges from +2 to −2 were calculated, in a supercell of 48 atoms whose images lie 10.6 Å apart. There, at one mean-value k-point, away from Γ, VASP relaxed 15 defect structures with PBEsol, and then, with r²SCAN, the best at each charge that the defect held. A relaxation stops, often at its first step in the second functional, once it is predicted to gain under 4 meV more in the first or 8 meV in the second, and that gain is counted. One that runs out of steps may have up to 50 meV left. The size correction (after Kumagai and Oba) uses a static permittivity of 10.2 to 12.8 by axis.", "An electron that might trap itself beside it wasn't sought. Only the nearest neighbours are listed, so longer bonds may be left out.", "The remaining notes are on the crystal's structure and ground state.", "r²SCAN puts Cu's and Ag's filled d levels too high, so such a compound's gap is typically 0.6 to 1.1 eV too narrow, and can close."], "caution": "Some of these results are doubtful; see the notes after them.", "values": {"stable_charges": null, "transition_levels": null, "formation_energy_with_fermi_level_at_valence_band_top_eV": null, "formation_energy_with_fermi_level_in_mid_gap_eV": null}, "structure": {"cell": {"a": 7.994, "b": 7.987, "c": 11.441}, "sites": [["Cu", "4a", 0, 0, 0], ["Au", "4a", 0, 0, 0.4008], ["In", "8b", 0.25, 0.25, 0.2263], ["S", "8c", 0, 0.2469, 0.0972], ["S", "8d", 0.2151, 0, 0.8612]], "relaxed_in": "r²SCAN", "starting_structure": "a calculated one from the Alexandria database"}, "ground_state": {"method": "r²SCAN", "program": "our DFT code", "energy_above_hull_meV_per_atom": 51, "magnetic_order": "none"}, "notes_on_the_results": {"notes": ["The band edges are HSE06's, by our DFT code, 1.8 eV apart. Aligned by the mean electrostatic potential, HSE06's valence-band top lies 0.65 eV below r²SCAN's, and its conduction-band bottom 0.12 eV above r²SCAN's, whose gap is 0.98 eV with the supercell's settings. These values leave out spin–orbit coupling, which hardly changes the ground state's gap. Unless it is said below, a deep level stays put while those edges move, so its depth changes by that edge's shift.", "The defect's levels aren't settled, since at a charge of +2 the whole cell rearranged. Started from the same rearrangement, the perfect supercell gains nothing that matters in PBEsol, so the rearrangement is the defect's own, and reaches too far for this cell.", "The study goes on without counting those runs of the defect, so none of the numbers below is settled. That leaves no calculated state at a charge of +2, though one there may be stable. It may lie far lower, so any formation energy below may be far too high, and any charge beyond those that were calculated is a guess. The states that are counted give no level in the gap.", "At a charge of 0, it has 4 S at 2.62 to 2.66 Å, where In had 4 S at 2.49 to 2.54 Å.", "Formation energy, not settled: 0.80 eV with the Fermi level in mid-gap (0.80 eV at the valence-band top and 0.80 eV at the conduction-band bottom), under the conditions of growth that favour the defect most, with chemical potentials, counted from the elements at 0 K, of −5.77 eV for Tb and −1.71 eV for In, in equilibrium with solid AuInS₂ from OQMD, solid Au₂S from the Materials Project and solid Tb₂S₃ from the Materials Project. These energies put the crystal 51 meV per atom above its competing phases of other formulas, so it is taken as level with them, which narrows the chemical potentials' range or fixes them.", "At a charge of +2 at least one starting structure didn't settle, or rearranged the whole cell, and is left out. The 4f electrons of Tb are held in the core, so any band edge, level or trapping that they would bring is left out.", "These further numbers aren't settled. A state at a charge of +2 isn't counted, since the whole cell rearranged. If it is counted, then by r²SCAN's own states, at +2 and 0, the uncounted state at a charge of +2 misses being stable by 1.34 eV."]}, "run_times": {"this_property": ["Our DFT code, r²SCAN single point (8 atoms, 4×4×4 k-mesh): 11 s on 4 vCPUs (Intel Xeon).", "Our DFT code, HSE06 single point with band energies (8 atoms, 75 k-points, bands at 1 k-point): 56 s on 16 vCPUs (Intel Xeon).", "Our DFT code, r²SCAN single point with band energies (8 atoms, 5×5×5 k-mesh, bands at 4 k-points): 10 s on 4 vCPUs (Intel Xeon).", "Our DFT code, r²SCAN DFPT Γ-point phonons, permittivity and Born charges with their ground state (8 atoms, 128 k-points, 432-point k-mesh for the density and further k-points of its own for the field's response): 2.1 min on 16 vCPUs (Intel Xeon).", "pydefect, finite-size charge corrections, 13 runs: 2 to 3 s each on 4 vCPUs (AMD EPYC), summing to 33 s.", "Its runs, timed or not, include those on the perfect crystal, and any on an element, but not those behind its hull of competing phases."]}}